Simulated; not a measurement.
{"title": "A matched pair for the selective deposition of Ru: Ru(EtCp)₂, with BuSH as the inhibitor, on oxidised Mo and on SiOCH", "precursor": "Ru(EtCp)₂ [bis(ethylcyclopentadienyl)ruthenium]", "inhibitor": "BuSH [butanethiol]", "co-reactant": "H₂ [hydrogen]", "series": ["Selective deposition: Ru(EtCp)₂ [bis(ethylcyclopentadienyl)ruthenium], after BuSH [butanethiol], on two surfaces. The first is each member in turn, and the second is methylated amorphous SiO₂ (a model of SiOCH), with 2.8 Si–CH₃ and 1.4 OH per nm²", "Selective deposition: Ru(EtCp)₂ [bis(ethylcyclopentadienyl)ruthenium], after each inhibitor, on two surfaces. The first is amorphous MoO₃ with 4.1 OH per nm² (a model of molybdenum's native oxide), and the second is methylated amorphous SiO₂ (a model of SiOCH), with 2.8 Si–CH₃ and 1.4 OH per nm²"], "method": "Plane-wave PAW DFT, on periodic slabs. Learned potentials quenched any glass and proposed the poses and paths, and r²SCAN+rVV10 refined the lowest, so it gives the structures, bond lengths and charges. The other functionals' energies are single points on those structures, with hybrids only where the slab has a gap. A lower pose or path may exist, and only a few sorts of first reaction were searched. On a layer those were up to three sorts at what is left of the surface, and one attack on the inhibitor.", "known_errors": "Such calculations failed our test of whether they predict a measured selectivity. A kinetic rule, which we fixed beforehand, turned their energies into a call of growth on one surface, on the other, or with no selectivity. It was right for 22 of 50 published cases (44%), where always saying “no selectivity” is right for 25. Of the 25 selective cases it got 6 and had 3 backwards, and it called 9 of the other 25 selective. Where all the functionals agreed it was right for 19 of 38. On 24 further cases it got 11, as does that same guess. This tests the slabs, the energies and that rule together, and says nothing of any one energy's accuracy. The simpler comparisons of rates that are given here weren't tested themselves, and neither they nor the methods' agreement should be read as a forecast of whether or where a film grows. Each surface is one small, ideal patch, which is taken to stay as it is. A rate is that of the most reactive site that was found, however scarce, so a face with few such sites can seem as reactive as one with many. Steps, grain boundaries, dirt, later reactions, the precursor's decomposition in the gas and the growth of nuclei are left out, so a ratio of first steps' rates isn't a film's selectivity. This method's transition states missed our check against measurements: r²SCAN+rVV10 put 18 of 19, mostly of small molecules on silicon and metals, lower against the gas than experiments do, and was off by 0.38 eV on average (76% of their mean size, or 3.7 decades in a rate at 250 °C), and rev-vdW-DF2 by 0.30 eV (59%). A second check judged r²SCAN+rVV10's mean errors by pass marks that we fixed beforehand. Its measurements are mostly of small molecules, and its desorptions mostly of weakly bound ones, near 200 K. The 55 free-energy barriers to desorption from metals were 22% off, mostly too high, which passes, but is no better than guessing one value for all (rev-vdW-DF2 was 30% off, mostly too low, and misses). Without Au and Ag r²SCAN+rVV10's error is 32%, which would miss. The 31 on bare oxides and graphite were 18% off, which passes (rev-vdW-DF2 was 29% off, and misses). The 20 prefactors of desorption were 1.5 decades off, mostly too high, which only just passes, but is no better than guessing one value for all. The 16 free-energy barriers to a first reaction on metals were 26% off, mostly too low, which misses (rev-vdW-DF2 was 26% off, mostly too low, and misses). The 14 free-energy barriers to a layer's decomposition on metals were 51% off, mostly too high, which misses, and is no better than guessing one value for all (rev-vdW-DF2 was 50% off, and misses). The worst was four times too high, in a perfect layer that left its fragments no free site, and 3 more layers gave no value. The 10 chances that a precursor reacts at a collision were 4.2 decades off, too high in 8, which misses, and is no better than guessing one value for all (rev-vdW-DF2 was 4.0 decades off, too high in 8, and misses). About half of those references are our estimates from the dose that saturates a face, whereas the calculation is for its best site. The 12 chances that H₂ or CH₄ reacts at a collision with a metal were 1.6 decades off, too high in 12, which passes (rev-vdW-DF2 was 1.0 decades off, too high in 10, and passes). The 43 full layers' densities were 27% off, which misses. On metals the outcome was right for 42 of 43 molecules that react on heating, and 18 of 27 that leave whole, which misses. Another 5 of its slowest cases hadn't ended. No rate was checked for a precursor of Mo, Ru or Hf, on a native oxide, or for any precursor on a layer. The SiOCH slab may not be in its lowest form. ", "definitions": "Energies are electronic ones, in eV, with no zero-point term. A binding energy, a top and a reaction energy count from the surface and the molecule apart, and are negative where they lie lower. A reaction's top is its highest saddle, or what stands in for one, and its products may lie higher still. Its barrier is that top above the whole molecule's bound state, as it's given. No barrier was searched between that state and the gas or a path's start, so the desorption barrier is taken as the binding's size. A reaction's values are those of the site where its path was followed, and its product may lie lower at another. A table of the fastest reaction's rates takes each method's own fastest at each temperature. But on a layer each reaction's way in from the gas was followed too, and gives the top where it's the harder step. A layer's loss counts from the intact layer, with any co-reactant apart. It's that of one of the better-held molecules, so a weaker one may go sooner, and the last ones later. A method that has no value for it is given r²SCAN+rVV10's in the fates. Those and the uptakes are a freshly dosed layer's, before any co-reactant. A star marks what is bound to the surface, and ·H a molecule or ligand that has taken up a hydrogen.", "rates": {"about": "Rates are by transition-state theory, from each named method's energies on r²SCAN+rVV10's structures, with a value for each temperature. The spread is the range of the methods' logarithms. rev-vdW-DF2 and optB88-vdW are close kin, so their agreement shows little. Gases are ideal, with their translation, rigid rotation, symmetry number and spin. Calculated vibrations are r²SCAN+rVV10's harmonic ones, of the whole molecule and of the surface's light atoms that it engages. A small imaginary one counts as real, and any under 50 cm⁻¹ is raised to that. Estimated vibrations come from a rule of ours, which turns a gas's rigid motions into soft vibrations and is fitted to calculated ones, so their prefactors are only typical ones. On 919 calculated states, most of them outside that fit, it misses the free energy's thermal part by 12% on average (about 13-fold in a rate at 280 °C), and by far more with bulky ligands, so it's shifted to match a like calculated state where there is one. For a bulky precursor that is bonded or reacting on an insulator's layer, that shift instead comes from fits of ours to how tightly its structure is held, made on about 4,000 calculated states. With each face left out in turn, they miss those states' thermal part by 5% on average (about threefold in a rate at 250 °C). They're less sure in the most crowded states, and at a top that is no saddle. Every site is taken to cover 0.2 nm², to match the calculated one, to ignore its neighbours and to trap each molecule that strikes it while it's empty. Desorption follows from that by detailed balance. “At once” marks a constant over kT/h, about 10¹³ s⁻¹, where this theory fails and no spread is given. A reaction's rate is how fast an unreacted site is converted for good, if that were its only reaction. A product can fall back until its by-product leaves, or until a further step uses it up, which is assumed to take a second. Only the time that a site spends unreacted is counted, so a rate can exceed that step's. A layer's group that leaves as a molecule counts as lost only once it's in the gas. The rate includes the wait for a molecule, so it can't exceed the collisions, and methods that all reach that limit may still differ on the barrier. Tunnelling, other conformers and a weakly bound molecule's free gliding are left out, so the spread isn't the whole error. These are single steps on an ideal face, and not rates of growth.", "celsius": [150, 250, 350], "pressures_Pa": {"inhibitor": 100, "co-reactant": 100}}, "surfaces": {"oxidised Mo": {"is": "amorphous MoO₃ with 4.1 OH per nm² (a model of molybdenum's native oxide)", "note": "This is one patch of 1.5 nm² of one glass, whose sites differ from each other and from other patches'. It has a hollow about 5 Å deep. All of its Mo is Mo(VI), where a real native oxide has lower oxides and the metal beneath it, which can take or give electrons.", "slab's_band_edges_from_the_vacuum_eV": {"r²SCAN+rVV10": {"highest_filled": -8.36, "lowest_empty": -6.07}, "HSE06-D3(BJ)": {"highest_filled": -9.15, "lowest_empty": -5.84}}}, "SiOCH": {"is": "methylated amorphous SiO₂ (a model of SiOCH), with 2.8 Si–CH₃ and 1.4 OH per nm²", "note": "This is one patch of 1.5 nm² of one glass, whose sites differ from each other and from other patches'. It has strained small rings, and hollows about 5 Å deep. Its methyls are all on top, where a real low-k film also has them inside, and often pores.", "slab's_band_edges_from_the_vacuum_eV": {"r²SCAN+rVV10": {"highest_filled": -7.73, "lowest_empty": -1.43}, "HSE06-D3(BJ)": {"highest_filled": -8.57, "lowest_empty": -1.24}}}}, "precursor_on_the_clean_surfaces": {"oxidised Mo": {"cell": "1.46 nm², 105 atoms before the gas, 1×1 k-points and 540 eV", "doubts": ["Some of these results are doubtful; see the notes after them."], "whole_molecule": {"held_by": "its charge, as an ion, with no bond or hydrogen bond, going by distances", "shortest_distances_Å": {"its H to the face's Mo": 3.08}, "bader_charge_of_the_bound_molecule_e": 0.97, "binding_energy_eV": {"r²SCAN+rVV10": -1.49, "rev-vdW-DF2": -1.18, "optB88-vdW": -1.64, "HSE06-D3(BJ)": -1.62, "spread": "0.46 eV (31%)"}, "vibrations": "calculated", "desorption": {"log10_prefactor_per_second_at_250_C": 16.7, "log10_rate_constant_per_second": {"r²SCAN+rVV10": [0.5, 3.7, 5.7], "rev-vdW-DF2": [4.2, 6.6, 8.2], "optB88-vdW": [-1.2, 2.2, 4.5], "HSE06-D3(BJ)": [-1.1, 2.4, 4.6], "spread": [5.4, 4.4, 3.7]}}}, "fastest_reaction_by_r²SCAN+rVV10_at_250_C": {"equation": "O–H* + Ru(EtCp)₂ → O–Ru(EtCp)* + EtCpH", "sort": "exchange of its EtCp with the face's O–H", "lengths_at_its_top_Å": {"O–H, parting": 2.06, "H–C, forming": 1.11, "Ru–O, forming": 2.85}, "reaction_energy_with_the_by_product_in_the_gas_eV": {"r²SCAN+rVV10": 0.47, "rev-vdW-DF2": 0.59, "optB88-vdW": 0.31, "HSE06-D3(BJ)": 0.58, "spread": "0.28 eV (60%)"}, "desorption_barrier_of_the_by_product_eV": {"r²SCAN+rVV10": 1.32, "rev-vdW-DF2": 1.26, "optB88-vdW": 1.45, "HSE06-D3(BJ)": 1.18, "spread": "0.27 eV (20%)"}, "vibrations": "calculated", "log10_prefactor_per_second_at_250_C": 11.7}, "note_on_the_rates": "They take the molecule to wait as the bound ion, whose coverage isn't known. An empty site's rate, which is an upper limit, has a log10 of -0.9 at 250 °C in r²SCAN+rVV10.", "other_reactions": [{"equation": "Ru(EtCp)₂ → C₁₄H₁₇Ru* + H*, by C–H scission", "doubts": ["Some of these results are doubtful; see the notes after them."], "r²SCAN+rVV10": {"reaction_energy_eV": -1.27}, "notes_on_the_results": {"doubts": ["Another proposed path, which might be lower, came to nothing in DFT."]}}], "notes_on_the_results": {"doubts": ["In r²SCAN+rVV10 both the bound molecule and the face have gained spin, so an electron has probably moved between them, and the binding includes that.", "The bound molecule is an ion, with a Bader charge of +1.0 e and no bond to the face.", "D3's coefficients for Mo switch near these structures, by a step of about 0.18 eV for each such atom, so HSE06-D3(BJ)'s values are less sure.", "The program warned of the electronic state or energy of the bound molecule (changed order)."]}}, "SiOCH": {"cell": "1.45 nm², 109 atoms before the gas, 1×1 k-points and 540 eV", "whole_molecule": {"held_by": "no bond or hydrogen bond, going by distances", "shortest_distances_Å": {"its C to the face's H": 2.1}, "bader_charge_of_the_bound_molecule_e": 0.03, "binding_energy_eV": {"r²SCAN+rVV10": -0.84, "rev-vdW-DF2": -0.77, "optB88-vdW": -1.1, "HSE06-D3(BJ)": -0.97, "ωB97M-V": -0.9, "spread": "0.33 eV (39%)"}, "vibrations": "calculated", "desorption": {"log10_prefactor_per_second_at_250_C": 17.3, "log10_rate_constant_per_second": {"r²SCAN+rVV10": [8.6, 10.3, 11.4], "rev-vdW-DF2": [9.3, 10.9, 11.9], "optB88-vdW": [5.5, 7.8, 9.3], "HSE06-D3(BJ)": [7.0, 9.0, 10.3], "ωB97M-V": [7.8, 9.6, 10.8], "spread": [3.8, 3.1, 2.6]}}}, "fastest_reaction_by_r²SCAN+rVV10_at_250_C": {"equation": "O–H* + Ru(EtCp)₂ → O–Ru(EtCp)* + EtCpH", "doubts": ["Some of these results are doubtful; see the notes after them."], "sort": "exchange of its EtCp with the face's O–H", "lengths_at_its_top_Å": {"O–H, parting": 1.24, "H–C, forming": 1.35, "Ru–O, forming": 2.17}, "reaction_energy_with_the_by_product_in_the_gas_eV": {"r²SCAN+rVV10": 1.98, "rev-vdW-DF2": 1.89, "optB88-vdW": 1.57, "HSE06-D3(BJ)": 1.96, "ωB97M-V": 2.02, "spread": "0.45 eV (23%)"}, "desorption_barrier_of_the_by_product_eV": {"r²SCAN+rVV10": 1.73, "rev-vdW-DF2": 1.62, "optB88-vdW": 1.71, "HSE06-D3(BJ)": 1.57, "ωB97M-V": 1.57, "spread": "0.16 eV (9%)"}, "vibrations": "calculated", "log10_prefactor_per_second_at_250_C": 12.2, "notes_on_the_results": {"doubts": ["A stretch of its way has no located saddle, and a higher one may lie there."]}}}}, "inhibitor_on_the_clean_surfaces": {"oxidised Mo": {"cell": "1.46 nm², 105 atoms before the gas, 1×1 k-points and 540 eV", "doubts": ["Some of these results are doubtful; see the notes after them."], "whole_molecule": {"held_by": "1 hydrogen bond between its S and the face's H", "shortest_distances_Å": {"its S to the face's H": 2.07}, "bader_charge_of_the_bound_molecule_e": 0.14, "binding_energy_eV": {"r²SCAN+rVV10": -0.9, "rev-vdW-DF2": -0.82, "optB88-vdW": -1.03, "HSE06-D3(BJ)": -0.83, "spread": "0.21 eV (23%)"}, "vibrations": "calculated", "desorption": {"log10_prefactor_per_second_at_250_C": 17.7, "log10_rate_constant_per_second": {"r²SCAN+rVV10": [8.4, 10.2, 11.4], "rev-vdW-DF2": [9.3, 10.9], "optB88-vdW": [6.8, 8.9, 10.3], "HSE06-D3(BJ)": [9.2, 10.8, 11.9]}}}, "fastest_reaction_by_r²SCAN+rVV10_at_250_C": {"equation": "OH* + BuSH → SBu* + H₂O (one of its paths)", "doubts": ["Some of these results are doubtful; see the notes after them."], "sort": "condensation of its S–H with the face's O–H group", "lengths_at_its_top_Å": {"S–H, parting": 1.71, "H–O, forming": 1.16, "Mo–S, forming": 2.49}, "reaction_energy_with_the_by_product_in_the_gas_eV": {"r²SCAN+rVV10": -0.01, "rev-vdW-DF2": 0.01, "optB88-vdW": -0.15, "HSE06-D3(BJ)": -0.13, "ωB97M-V": 0.03, "spread": "0.18 eV"}, "vibrations": "calculated", "log10_prefactor_per_second_at_250_C": 12.4, "notes_on_the_results": {"doubts": ["Its saddle is DFT's version of a proposed path's top, and wasn't joined to the reactants and the product, so a higher one may lie on the way."]}}, "other_reactions": [{"equation": "BuSH → SBu* + H*, by S–H scission", "no_result": "DFT followed it, but its top, its product or its rate was unsound, so its values are left out. As calculated it wasn't clearly faster than those that are given, though it might be."}, {"equation": "OH* + BuSH → SBu* + H₂O (one of its paths)", "doubts": ["Some of these results are doubtful; see the notes after them."], "r²SCAN+rVV10": {"reaction_energy_with_the_by_product_in_the_gas_eV": 1.15}, "notes_on_the_results": {"doubts": ["Its rate has the by-product leave before the product takes its settled form. If the two go together, the reaction may last more readily than its rate says, by up to 1.6 decades in r²SCAN+rVV10 at 250 °C."]}}], "notes_on_the_results": {"doubts": ["D3's coefficients for Mo switch near these structures, by a step of about 0.18 eV for each such atom, so HSE06-D3(BJ)'s values are less sure."]}}, "SiOCH": {"cell": "1.45 nm², 109 atoms before the gas, 1×1 k-points and 540 eV", "whole_molecule": {"held_by": "1 hydrogen bond between its S and the face's H and 1 hydrogen bond between its H and the face's O", "shortest_distances_Å": {"its S to the face's H": 2.22, "its H to the face's O": 2.27}, "bader_charge_of_the_bound_molecule_e": 0.06, "binding_energy_eV": {"r²SCAN+rVV10": -0.76, "rev-vdW-DF2": -0.75, "optB88-vdW": -0.96, "HSE06-D3(BJ)": -0.87, "ωB97M-V": -0.77, "spread": "0.21 eV (28%)"}, "vibrations": "calculated", "desorption": {"log10_prefactor_per_second_at_250_C": 16.9, "log10_rate_constant_per_second": {"r²SCAN+rVV10": [9.3, 10.8, 11.7], "rev-vdW-DF2": [9.4, 10.8, 11.8], "optB88-vdW": [6.8, 8.8, 10.1], "HSE06-D3(BJ)": [7.9, 9.6, 10.8], "ωB97M-V": [9.1, 10.6, 11.6], "spread": [2.6, 2.0, 1.7]}}}, "fastest_reaction_by_r²SCAN+rVV10_at_250_C": {"equation": "OH* + BuSH → SBu* + H₂O", "sort": "condensation of its S–H with the face's O–H group", "lengths_at_its_top_Å": {"S–H, parting": 1.76, "Si–O, parting": 1.8, "H–O, forming": 1.11, "Si–S, forming": 2.4}, "reaction_energy_with_the_by_product_in_the_gas_eV": {"r²SCAN+rVV10": 0.29, "rev-vdW-DF2": 0.25, "optB88-vdW": 0.14, "HSE06-D3(BJ)": 0.13, "ωB97M-V": 0.24, "spread": "0.16 eV (55%)"}, "desorption_barrier_of_the_by_product_eV": {"r²SCAN+rVV10": 0.32, "rev-vdW-DF2": 0.26, "optB88-vdW": 0.31, "HSE06-D3(BJ)": 0.26, "ωB97M-V": 0.28, "spread": "0.06 eV (19%)"}, "vibrations": "calculated and estimated", "log10_prefactor_per_second_at_250_C": 11.5}, "other_reactions": [{"equation": "BuSH → SBu* + H*, by S–H scission, opening one of the face's Si–O bonds", "r²SCAN+rVV10": {"reaction_energy_eV": -0.4}, "notes_on_the_results": {"doubts": ["At 250 °C its product mostly falls back."]}}]}}, "inhibitor_layers": {"oxidised Mo": {"form": "a layer of C₄H₉S from BuSH, held by S–Mo bonds, in place of some of the face's OH (BuSH + OH* → C₄H₉S* + H₂O)", "doubts": ["Some of these results are doubtful; see the notes after them."], "molecules_in_the_cell": 6, "molecules_per_nm2": 4.1, "height_Å": 4.1, "bonds_to_the_face": {"S–Mo": {"for_each_molecule": 1.3, "mean_Å": 2.45}}, "share_of_the_face_hidden_from_above": 0.89, "widest_opening_from_above_Å": 1.7, "widest_opening_with_one_missing_Å": 2.8, "energy_of_adding_the_first_eV": {"r²SCAN+rVV10": -0.06, "rev-vdW-DF2": -0.07, "optB88-vdW": -0.16, "HSE06-D3(BJ)": -0.28, "spread": "0.22 eV"}, "loss_by_heat": {"equation": "C₄H₉S* → C₄H₈ + SH*", "doubts": ["Some of these results are doubtful; see the notes after them."], "reaction_energy_with_the_by_product_in_the_gas_eV": {"r²SCAN+rVV10": 1.64, "rev-vdW-DF2": 1.57, "optB88-vdW": 1.79, "HSE06-D3(BJ)": 1.76, "spread": "0.22 eV (13%)"}, "vibrations": "calculated", "log10_rate_per_molecule_per_second": {"r²SCAN+rVV10": [-9.5, -5.1, -2.0], "rev-vdW-DF2": [-9.0, -4.7, -1.7], "optB88-vdW": [-9.5, -5.1, -2.1], "HSE06-D3(BJ)": [-10.4, -5.8]}, "notes_on_the_results": {"doubts": ["D3's coefficients for Mo switch near these structures, by a step of about 0.18 eV for each such atom, so HSE06-D3(BJ)'s values are less sure.", "The layer is crowded, in that its weakest molecule gains up to 0.3 eV less than a lone one in r²SCAN+rVV10. Any one molecule's loss can relieve that, so a fast loss may only thin the layer."]}}, "loss_by_H₂": {"equation": "C₄H₉S* + H₂ → BuSH + H*", "doubts": ["Its top is the highest structure on the lowest way through all that DFT's search calculated, and may be no true saddle.", "Where a top has no imaginary vibration, its softest one is taken as the reaction's.", "Some of these results are doubtful; see the notes after them."], "reaction_energy_with_the_by_product_in_the_gas_eV": {"r²SCAN+rVV10": 1.47, "rev-vdW-DF2": 1.44, "optB88-vdW": 1.71, "HSE06-D3(BJ)": 1.89, "spread": "0.45 eV (31%)"}, "vibrations": "calculated", "log10_rate_per_molecule_per_second": {"r²SCAN+rVV10": [-12.3, -9.3, -7.3], "rev-vdW-DF2": [-13.2, -7.8], "optB88-vdW": [-12.9, -9.7, -7.6], "HSE06-D3(BJ)": [-13.4, -7.9]}, "notes_on_the_results": {"doubts": ["An approximate top stands in for its transition state, so its rate is rough.", "Its top has no imaginary vibration among the atoms that were moved, so it's very flat, or needs more of the face to move.", "D3's coefficients for Mo switch near these structures, by a step of about 0.18 eV for each such atom, so HSE06-D3(BJ)'s values are less sure.", "The layer is crowded, in that its weakest molecule gains up to 0.3 eV less than a lone one in r²SCAN+rVV10. Any one molecule's loss can relieve that, so a fast loss may only thin the layer."]}}, "notes_on_the_results": {"doubts": ["By r²SCAN+rVV10 this form wouldn't be taken up in 100 s at 100 Pa and then stay for a second, between 100 and 300 °C, so the layer may not form.", "At 200 °C, with the inhibitor at 100 Pa and what it gives off at 0.1 Pa, this layer's free energy is up to 0.3 eV a cell above that of a layer of 5 molecules, by r²SCAN+rVV10 and a lone molecule's thermal terms. So it would fill only with more of the inhibitor, or less of that gas.", "D3's coefficients for Mo switch near these structures, by a step of about 0.18 eV for each such atom, so HSE06-D3(BJ)'s values are less sure."]}}, "SiOCH": {"no_layer": "No layer was built, since by r²SCAN+rVV10 the whole molecule leaves within a second even at 100 °C, and no reaction that was found would leave a lasting product within an hour at 1 kPa and up to 400 °C."}}, "precursor_on_a_full_layer": {"oxidised Mo": {"note": "These take the layer as given, though r²SCAN+rVV10 doesn't show it to stay at 150 or 250 or 350 °C.", "cell": "1.46 nm², with 177 atoms in the slab and its layer, 1×1 k-points and a cutoff of 540 eV", "doubts": ["Some of these results are doubtful; see the notes after them."], "not_searched": ["The layer leaves no site for exchange of its EtCp with the face's O–H.", "The products of an attack at the S that anchors the inhibitor, with a ligand going to the face's Mo didn't keep their bonds as DFT relaxed them."], "whole_molecule": {"held_by": "no bond or hydrogen bond, going by distances", "shortest_distances_Å": {"its H to an inhibitor's H": 2.14}, "height_of_its_Ru_above_the_undisturbed_layer's_highest_heavy_atom_Å": 0.4, "bader_charge_of_the_bound_molecule_e": 0.01, "binding_energy_eV": {"r²SCAN+rVV10": -0.91, "rev-vdW-DF2": -0.83, "optB88-vdW": -1.21, "HSE06-D3(BJ)": -0.94, "spread": "0.38 eV (42%)"}, "vibrations": "estimated", "desorption": {"log10_prefactor_per_second_at_250_C": 18.2, "log10_rate_constant_per_second": {"r²SCAN+rVV10": [8.7, 10.5, 11.8], "rev-vdW-DF2": [9.7, 11.3, 12.4], "optB88-vdW": [5.2, 7.7, 9.4], "HSE06-D3(BJ)": [8.3, 10.2, 11.5], "spread": [4.5, 3.6, 3.0]}}}, "notes_on_the_results": {"doubts": ["D3's coefficients for Mo switch near these structures, by a step of about 0.18 eV for each such atom, so HSE06-D3(BJ)'s values are less sure."]}}}, "precursor_on_a_layer_with_one_molecule_missing": {"oxidised Mo": {"note": "These take the layer as given, though r²SCAN+rVV10 doesn't show it to stay at 150 or 250 or 350 °C.", "cell": "1.46 nm², with 165 atoms in the slab and its layer, 1×1 k-points and a cutoff of 540 eV", "doubts": ["Some of these results are doubtful; see the notes after them."], "not_searched": ["The products of an attack at the S that anchors the inhibitor, with a ligand going to the face's Mo didn't keep their bonds as DFT relaxed them."], "whole_molecule": {"held_by": "no bond or hydrogen bond, going by distances", "shortest_distances_Å": {"its C to an inhibitor's H": 2.53}, "height_of_its_Ru_above_the_undisturbed_layer's_highest_heavy_atom_Å": -1.4, "bader_charge_of_the_bound_molecule_e": 0.16, "binding_energy_eV": {"r²SCAN+rVV10": -0.99, "rev-vdW-DF2": -0.89, "optB88-vdW": -1.38, "HSE06-D3(BJ)": -0.83, "spread": "0.55 eV (56%)"}, "vibrations": "estimated", "desorption": {"log10_prefactor_per_second_at_250_C": 18.2, "log10_rate_constant_per_second": {"r²SCAN+rVV10": [7.7, 9.8, 11.1], "rev-vdW-DF2": [9.0, 10.8], "optB88-vdW": [3.2, 6.1, 8.0], "HSE06-D3(BJ)": [9.6, 11.3, 12.4]}}}, "other_reactions": [{"equation": "Ru(EtCp)₂ → C₁₄H₁₇Ru* + H*, by C–H scission, and then H₂O leaves to the gas", "doubts": ["Some of these results are doubtful; see the notes after them."], "notes_on_the_results": {"doubts": ["Other bonds changed too, or an inhibitor was pushed up, and the energies include that."]}}], "notes_on_the_results": {"doubts": ["D3's coefficients for Mo switch near these structures, by a step of about 0.18 eV for each such atom, so HSE06-D3(BJ)'s values are less sure."]}}}, "comparison": {"about": "These are calculated steps on ideal slabs, and no forecast of whether or where a film grows, even where the methods agree. A rule that we built on such steps called 22 of 50 published cases of selective deposition rightly (44%), where always saying “no selectivity” gets 25. What follows comes from the same states as the rates above. The precursor's uptake is how often an empty site gains it for at least a second. Where the bound molecule stays that long, every collision is assumed to count, less any that a calculated saddle before that state turns back. Otherwise it's the collisions times the chance of its likeliest reaction that leaves its central atom there. It has a range where a product can fall back or carry that atom off, or where the whole molecule, if it ignored its neighbours, would fill most sites but leaves within a second, as the further step that uses that state up takes a second or no time. Where r²SCAN+rVV10 has a by-product leave within that second, its calculated exit is the further step, and gives no range. By our own criterion the inhibitor stays where a lone molecule takes the layer's form within 100 s at 100 Pa, and then can't return to the gas within a second. A form that loses an H to a metal, or an acidic one to a bare metallic nitride's N or a metal's adsorbed O (whose hop to the metal is assumed), stays instead unless it's over 0.2 eV uphill in free energy, with that H adsorbed or gone as H₂ at 0.1 Pa, and always where we lack the H's energy. The layer is then taken to be complete, unless heat removes one of its molecules, or takes one over the top of a scission on a metal (other than a β hydrogen's), within a second, which may only thin it, and the precursor then has no rate. Nor has it where a form that wouldn't last crosses such a top, or loses one of two fragments other than H, sooner than it returns to the gas. Otherwise, where no form stays the surface is taken to be clean, though a few molecules may still break there, and where only another form does, whose layer wasn't calculated, the precursor has no rate. A layer is full by our own cut-off on what a further molecule gains, and a missing molecule's site is as it was before the inhibitor came. Further bonds, cross-links and reactions of a molecule's leftover ligands are left out, and only a few sorts of loss were searched. A form that has given off a by-product is assumed not to return, though on a hydroxylated oxide it might, by taking a neighbouring OH's proton.", "the_inhibitor's_fate": {"oxidised Mo": {"r²SCAN+rVV10": ["reacts too slowly to stay", "reacts too slowly to stay", "reacts too slowly to stay"], "rev-vdW-DF2": ["reacts too slowly to stay", "reacts too slowly to stay", "stays"], "optB88-vdW": ["stays", "stays", "stays"]}, "SiOCH": {"r²SCAN+rVV10": ["reacts too slowly to stay", "reacts too slowly to stay", "reacts too slowly to stay"], "rev-vdW-DF2": ["reacts too slowly to stay", "reacts too slowly to stay", "reacts too slowly to stay"], "optB88-vdW": ["reacts too slowly to stay", "reacts too slowly to stay", "reacts too slowly to stay"], "HSE06-D3(BJ)": ["reacts too slowly to stay", "reacts too slowly to stay", "reacts too slowly to stay"], "ωB97M-V": ["reacts too slowly to stay", "reacts too slowly to stay", "reacts too slowly to stay"]}}, "log10_of_the_precursor's_uptake_on_oxidised Mo_over_that_on_SiOCH": {"without the inhibitor": {"r²SCAN+rVV10": ["13.5 to 22.8", "13.6 to 18.6", 10.7], "rev-vdW-DF2": ["12.2 to 22.0", 11.4, 8.9], "optB88-vdW": ["14.4 to 18.1", "11.8 to 14.7", 9.2], "HSE06-D3(BJ)": ["19.5 to 22.8", "13.1 to 18.4", 10.6], "spread": [7.3, 7.2, 1.8]}}, "at_250_C": {"without the inhibitor": "By r²SCAN+rVV10, on oxidised Mo the precursor is taken up by reacting (O–H* + Ru(EtCp)₂ → O–Ru(EtCp)* + EtCpH), at about 10^-1 s⁻¹, or at about 10^4 s⁻¹ if the whole molecule, which is held as an ion, perhaps only one to a cell, but leaves within a second, is used up at once. On SiOCH the precursor is taken up by reacting (O–H* + Ru(EtCp)₂ → O–Ru(EtCp)* + EtCpH), at under 10^-10 s⁻¹. On SiOCH part of that reaction's way has no calculated top, so the rate may be too high. Its calculated uptake is at least tenfold faster on oxidised Mo by all 4 methods."}}}